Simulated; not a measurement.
{"material": "amorphous Hf₆₄Al₃₆ oxide", "family": "amorphous high-κ oxides", "design": {"base": "Al", "second": "Hf", "second_percent": 64, "third": null, "third_percent": 0, "fourth": null, "fourth_percent": 0, "nitrogen": 0}, "nominal_atomic_percent": {"Al": 12.77, "Hf": 22.7, "O": 64.54}, "method": "One cell of this glass, which learned potentials quenched from the melt and DFT then relaxed. One cell's values scatter about the glass's. Springs kept the hot anions from pairing. So fast a quench leaves more disorder than a real glass has, and the composition may really crystallise or unmix. VASP then calculated the cells in r²SCAN+rVV10 at one k-point, without spin. A cell counts as relaxed if no force is over 0.15 eV/Å. A learned potential proposes how the ions follow a strain or a field, and directions in which it slides are pinned. That can leave one cell's modulus a fifth too high. The moduli are Voigt's averages, an upper bound. Neighbours are counted within 1.32 times the cation's usual distance to its three nearest anions, and their means are over the cations. The mean bond length averages each kind of bond's median. The formation energy is from the elements' crystals and molecules, whose runs had their own cutoff and k-meshes, with no correction. The electrons' responses are plain r²SCAN's. The spectrum is of independent electrons on a finer mesh, with the empty bands raised by HSE06's shift. Tauc's line is fitted where α is 30,000 to 200,000 per cm, and no gap is given where it ends well below the cells' lowest transitions. The index is at 633 nm, from ε∞ in a finite field, with that spectrum's dispersion.", "check_against_measurements": {"summary": "Against measurements on dense films and bulk glasses of oxides and oxynitrides, this method's mean error, and its root-mean-square error in a change, were: density 1% low and 5% (45 cases); Young's modulus 18% low and 21% (29 cases); index 1% high and 3% (34 cases); dielectric constant κ 3% low and 37% (76 cases); Tauc gap 13% low and 23% (31 cases, and 1 with no value). Over amorphous materials of all sorts, they were 1% high and 2% for 50 bond lengths, and 1% high and 13% for 53 coordination numbers. No formation energy or thermal conductivity was compared.", "properties": {"density": {"bar": "met", "least_change_taken_as_resolved": "12%"}, "Young's modulus": {"bar": "missed, with an error in a change of 21% (23% among films), against a bar of 11% and 64% for predicting no change", "least_change_taken_as_resolved": "26%"}, "refractive index": {"bar": "missed, with an error in a change of 4.1% among films, against a bar of 3.5% and 19% for predicting no change", "least_change_taken_as_resolved": "7%"}, "dielectric constant κ": {"bar": "missed, with an error in a change of 37% (45% among films), against a bar of 15% and 90% for predicting no change", "least_change_taken_as_resolved": "57%"}, "Tauc gap": {"bar": "missed, with an error in a change of 23%, against a bar of 9% and 39% for predicting no change", "least_change_taken_as_resolved": "26%"}, "mean bond length": {"bar": "missed, with an error in a change of 2.7% among films, against a bar of 2% and 22% for predicting no change", "least_change_taken_as_resolved": "4%"}, "mean coordination number": {"bar": "missed, with an error in a change of 13% (15% among films), against a bar of 10% and 69% for predicting no change", "least_change_taken_as_resolved": "17%"}}}, "atoms_in_the_cell": {"Al": 12, "Hf": 23, "O": 64}, "density_g_per_cm3": 7.572, "youngs_modulus_gpa": 140.732, "mean_coordination": 5.743, "mean_bond_length_angstrom": 2.03, "formation_energy_ev_per_atom": -3.563, "bulk_modulus_gpa": 109.009, "shear_modulus_gpa": 54.767, "failures": [], "structure_from_the_learned_potential": {"cubic_cell_side_angstrom": 10.625, "positions_angstrom": {"Al": [[4.028, 8.315, 4.157], [9.297, 7.91, 1.887], [3.094, 6.024, 5.414], [2.212, 5.19, 7.68], [6.874, 5.795, 9.037], [1.554, 4.261, 10.062], [10.601, 5.892, 5.175], [5.359, 4.722, 7.043], [5.969, 7.557, 6.305], [0.832, 6.346, 1.958], [9.022, 5.408, 10.585], [4.462, 3.545, 9.628]], "Hf": [[9.731, 3.967, 7.682], [7.932, 1.063, 8.122], [1.395, 1.083, 6.594], [1.003, 8.906, 4.375], [6.663, 4.125, 1.783], [6.398, 0.136, 4.459], [2.362, 0.833, 9.733], [1.974, 0.992, 2.83], [5.528, 9.147, 9.374], [4.741, 1.789, 1.413], [3.499, 4.944, 2.104], [10.069, 3.625, 2.786], [6.11, 7.481, 1.268], [10.061, 1.985, 0.232], [4.145, 2.999, 4.66], [7.805, 3.617, 5.108], [9.152, 8.91, 6.587], [9.31, 0.787, 4.279], [1.996, 8.56, 8.19], [2.992, 8.713, 1.274], [4.34, 10.554, 6.912], [10.178, 9.592, 9.8], [7.651, 0.26, 1.436]], "O": [[2.662, 9.593, 3.277], [3.144, 0.296, 1.115], [9.594, 3.959, 0.757], [0.482, 2.723, 6.977], [2.466, 9.686, 6.437], [0.619, 0.337, 0.283], [5.889, 3.988, 5.56], [1.578, 8.677, 10.282], [8.12, 4.353, 3.142], [5.451, 3.243, 3.133], [9.118, 9.268, 0.857], [9.254, 2.567, 9.04], [0.308, 10.62, 3.322], [1.417, 5.434, 6.049], [2.564, 6.852, 1.977], [2.389, 1.63, 4.786], [8.606, 0.651, 10.222], [4.934, 9.533, 5.089], [9.063, 1.646, 2.118], [7.25, 5.402, 0.301], [8.094, 0.139, 6.05], [10.003, 6.581, 0.841], [0.241, 7.955, 2.721], [5.339, 5.79, 2.107], [10.616, 8.277, 8.127], [3.056, 1.447, 7.631], [8.069, 2.795, 6.929], [1.631, 4.868, 1.071], [10.35, 7.634, 5.378], [5.721, 0.48, 2.618], [4.159, 1.862, 10.026], [7.559, 8.09, 5.881], [3.661, 4.591, 6.592], [6.695, 2.234, 0.929], [8.652, 9.774, 8.353], [10.553, 10.29, 5.701], [6.049, 0.443, 8.324], [7.467, 1.855, 4.3], [3.254, 4.807, 4.056], [8.63, 5.408, 8.859], [2.779, 6.872, 7.702], [1.295, 2.559, 10.004], [5.272, 8.723, 7.426], [9.872, 2.7, 4.533], [6.289, 6.156, 7.346], [6.582, 7.433, 9.712], [8.041, 10.084, 3.35], [0.793, 2.403, 2.034], [0.248, 5.391, 3.428], [4.653, 3.89, 0.721], [0.902, 0.092, 8.413], [4.729, 6.916, 5.209], [9.245, 4.974, 5.88], [6.366, 9.647, 0.508], [5.786, 4.21, 8.712], [4.317, 8.051, 0.0], [4.733, 8.341, 2.52], [3.283, 2.6, 2.613], [3.578, 9.894, 8.903], [3.061, 4.47, 9.171], [0.669, 4.96, 8.706], [7.717, 7.441, 2.331], [2.449, 7.511, 4.636], [5.071, 1.377, 5.589]]}}, "structure_relaxed_by_dft": {"cubic_cell_side_angstrom": 10.614, "positions_angstrom": {"Al": [[4.018, 8.295, 4.142], [9.293, 7.912, 1.909], [3.087, 6.011, 5.418], [2.199, 5.177, 7.683], [6.868, 5.794, 9.018], [1.543, 4.261, 10.068], [10.585, 5.892, 5.175], [5.354, 4.714, 7.032], [5.956, 7.552, 6.29], [0.839, 6.351, 1.969], [9.017, 5.414, 10.579], [4.453, 3.544, 9.623]], "Hf": [[9.71, 3.974, 7.667], [7.922, 1.073, 8.117], [1.383, 1.084, 6.587], [1.014, 8.912, 4.401], [6.652, 4.118, 1.771], [6.415, 0.099, 4.469], [2.369, 0.835, 9.72], [1.974, 0.983, 2.817], [5.509, 9.143, 9.357], [4.754, 1.769, 1.413], [3.498, 4.926, 2.116], [10.072, 3.637, 2.773], [6.104, 7.465, 1.244], [10.057, 1.979, 0.233], [4.139, 2.981, 4.657], [7.787, 3.616, 5.083], [9.141, 8.923, 6.586], [9.305, 0.807, 4.269], [1.99, 8.551, 8.175], [2.99, 8.699, 1.281], [4.334, 10.541, 6.892], [10.177, 9.576, 9.794], [7.658, 0.248, 1.437]], "O": [[2.667, 9.578, 3.276], [3.146, 0.285, 1.108], [9.59, 3.956, 0.742], [0.492, 2.739, 6.974], [2.441, 9.668, 6.414], [0.626, 0.329, 0.292], [5.864, 3.96, 5.553], [1.574, 8.665, 10.268], [8.118, 4.335, 3.122], [5.449, 3.242, 3.124], [9.109, 9.262, 0.867], [9.259, 2.553, 9.017], [0.317, 10.609, 3.333], [1.405, 5.429, 6.051], [2.576, 6.835, 1.977], [2.376, 1.609, 4.787], [8.599, 0.652, 10.22], [4.914, 9.512, 5.081], [9.06, 1.646, 2.117], [7.244, 5.415, 0.299], [8.108, 0.166, 6.054], [9.994, 6.585, 0.853], [0.261, 7.96, 2.723], [5.329, 5.779, 2.094], [10.601, 8.274, 8.108], [3.053, 1.436, 7.618], [8.053, 2.807, 6.918], [1.614, 4.852, 1.097], [10.331, 7.64, 5.373], [5.745, 0.476, 2.629], [4.167, 1.856, 10.009], [7.521, 8.152, 5.854], [3.65, 4.583, 6.601], [6.696, 2.228, 0.913], [8.636, 9.771, 8.353], [10.539, 10.298, 5.71], [6.037, 0.435, 8.289], [7.454, 1.842, 4.301], [3.249, 4.79, 4.066], [8.625, 5.404, 8.852], [2.771, 6.861, 7.68], [1.307, 2.556, 10.0], [5.244, 8.699, 7.415], [9.849, 2.724, 4.525], [6.302, 6.145, 7.316], [6.57, 7.43, 9.686], [8.063, 10.067, 3.352], [0.799, 2.396, 2.028], [0.244, 5.404, 3.436], [4.639, 3.866, 0.729], [0.896, 0.092, 8.41], [4.722, 6.899, 5.197], [9.224, 4.98, 5.868], [6.356, 9.651, 0.496], [5.777, 4.222, 8.711], [4.318, 8.044, 0.003], [4.734, 8.33, 2.51], [3.294, 2.572, 2.627], [3.562, 9.878, 8.884], [3.052, 4.475, 9.18], [0.659, 4.957, 8.71], [7.704, 7.44, 2.326], [2.443, 7.494, 4.628], [5.065, 1.353, 5.563]]}}, "run_times": ["melt and quench on the learned potential PET-MAD-S 1.6, 6 runs (96 to 104 atoms): 3,373 to 3,731 s each on 4 vCPUs (Intel Xeon).", "r²SCAN+rVV10 relaxation in VASP, 6 runs (96 to 104 atoms): 254 to 562 s each on 16 vCPUs (AMD EPYC, Intel Xeon).", "r²SCAN response to a field in VASP, 4 runs (96 to 104 atoms): 673 to 1,293 s each on 16 vCPUs (AMD EPYC, Intel Xeon).", "r²SCAN+rVV10 force constants in VASP, 4 runs (96 to 104 atoms): 468 to 662 s each on 16 vCPUs (AMD EPYC).", "r²SCAN+rVV10 elastic constants in VASP, 6 runs (96 to 104 atoms): 765 to 1,369 s each on 16 vCPUs (AMD EPYC, Intel Xeon).", "HSE06 levels in VASP, 4 runs (96 to 104 atoms): 140 to 217 s each on 16 vCPUs (AMD EPYC, Intel Xeon).", "r²SCAN optical spectrum in VASP, 4 runs (96 to 104 atoms): 490 to 588 s each on 16 vCPUs (AMD EPYC, Intel Xeon)."]}